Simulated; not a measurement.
{"material": "amorphous Bi₆₉La₂₂Ti₉ oxide", "family": "optical oxide films and glasses", "design": {"base": "Bi", "second": "Ti", "second_percent": 9, "third": "La", "third_percent": 22, "fourth": null, "fourth_percent": 0}, "nominal_atomic_percent": {"Bi": 27.11, "La": 8.64, "O": 60.71, "Ti": 3.54}, "method": "One cell of this glass, which learned potentials quenched from the melt and DFT then relaxed. One cell's values scatter about the glass's. Springs kept the hot anions from pairing. So fast a quench leaves more disorder than a real glass has, and the composition may really crystallise or unmix. VASP then calculated the cells in r²SCAN+rVV10 at one k-point, without spin. A cell counts as relaxed if no force is over 0.15 eV/Å. A learned potential proposes how the ions follow a strain or a field, and directions in which it slides are pinned. That can leave one cell's modulus a fifth too high. The moduli are Voigt's averages, an upper bound. Neighbours are counted within 1.32 times the cation's usual distance to its three nearest anions, and their means are over the cations. The mean bond length averages each kind of bond's median. The formation energy is from the elements' crystals and molecules, whose runs had their own cutoff and k-meshes, with no correction. ε∞ and the Born charges are plain r²SCAN's. ε∞ and the Born charges are from our DFT code, by perturbation theory on a 3×3×3 mesh, and the ions' part of κ from its r²SCAN+rVV10 forces at one k-point. For the charges and the ions' part, our DFT code first relaxed each cell's atoms and volume again, in r²SCAN+rVV10. ε∞, the other values and any relaxed structure shown are of the cells as VASP had relaxed them. The spectrum is VASP's r²SCAN+U, with a U of 3 eV on La's 4f shell, in Dudarev's form. It is of independent electrons on a 2×2×2 mesh, with the empty bands raised by HSE06's shift from r²SCAN+U's levels. Tauc's line is fitted where α is 30,000 to 200,000 per cm, and no gap is given where it ends well below the cells' lowest transitions. The index is at 633 nm, from our DFT code's ε∞, with that spectrum's dispersion.", "check_against_measurements": {"summary": "Against measurements on dense films and bulk glasses of oxides and oxynitrides, this method's mean error, and its root-mean-square error in a change, were: density 1% low and 5% (45 cases); Young's modulus 18% low and 21% (29 cases); index 1% high and 3% (34 cases); dielectric constant κ 3% low and 37% (76 cases); Tauc gap 13% low and 23% (31 cases, and 1 with no value). Over amorphous materials of all sorts, they were 1% high and 2% for 50 bond lengths, and 1% high and 13% for 53 coordination numbers. No formation energy or thermal conductivity was compared. Those cases had ε∞, the Born charges and the forces from VASP, so the index and κ with our DFT code's haven't been compared with measurements. Those cases had no U on La, so the Tauc gap and the index with it haven't been compared with measurements.", "properties": {"density": {"bar": "met", "least_change_taken_as_resolved": "12%"}, "Young's modulus": {"bar": "missed, with an error in a change of 21% (23% among films), against a bar of 11% and 64% for predicting no change", "least_change_taken_as_resolved": "26%"}, "refractive index": {"bar": "missed, with an error in a change of 4.1% among films, against a bar of 3.5% and 19% for predicting no change", "least_change_taken_as_resolved": "7%"}, "dielectric constant κ": {"bar": "missed, with an error in a change of 37% (45% among films), against a bar of 15% and 90% for predicting no change", "least_change_taken_as_resolved": "57%"}, "Tauc gap": {"bar": "missed, with an error in a change of 23%, against a bar of 9% and 39% for predicting no change", "least_change_taken_as_resolved": "26%"}, "mean bond length": {"bar": "missed, with an error in a change of 2.7% among films, against a bar of 2% and 22% for predicting no change", "least_change_taken_as_resolved": "4%"}, "mean coordination number": {"bar": "missed, with an error in a change of 13% (15% among films), against a bar of 10% and 69% for predicting no change", "least_change_taken_as_resolved": "17%"}}}, "atoms_in_the_cell": {"Bi": 26, "La": 8, "O": 59, "Ti": 4}, "density_g_per_cm3": 7.578, "youngs_modulus_gpa": null, "mean_coordination": 5.447, "mean_bond_length_angstrom": 2.294, "formation_energy_ev_per_atom": -2.065, "static_dielectric_constant": 28.486, "refractive_index": 2.305, "tauc_gap_ev": 3.365, "bulk_modulus_gpa": null, "shear_modulus_gpa": null, "electronic_dielectric_constant": 4.965, "hse06_gap_between_levels_at_gamma_ev": 3.338, "failures": [], "structure_from_the_learned_potential": {"cubic_cell_side_angstrom": 12.03, "positions_angstrom": {"Bi": [[8.369, 9.899, 11.619], [4.821, 8.707, 9.67], [6.261, 3.787, 1.415], [0.153, 4.659, 0.075], [11.719, 7.152, 4.672], [4.372, 6.101, 4.12], [7.37, 3.825, 9.222], [5.326, 0.479, 7.78], [5.008, 1.214, 11.301], [6.352, 3.591, 5.533], [4.91, 10.124, 1.177], [7.599, 8.59, 3.603], [0.896, 7.975, 9.54], [5.596, 11.89, 4.122], [10.461, 1.75, 11.866], [2.69, 7.011, 1.328], [11.932, 3.876, 4.009], [7.169, 6.692, 11.248], [11.139, 0.522, 6.124], [2.737, 3.228, 1.858], [1.419, 10.795, 0.153], [11.074, 7.824, 0.973], [1.678, 1.82, 9.564], [1.238, 0.707, 3.656], [2.451, 6.732, 6.853], [3.909, 5.308, 10.514]], "La": [[2.422, 9.516, 3.607], [2.816, 2.87, 6.33], [11.337, 4.122, 8.045], [8.46, 9.73, 6.895], [6.549, 6.615, 7.122], [2.058, 10.767, 7.295], [11.06, 10.978, 9.644], [10.537, 10.721, 2.699]], "O": [[1.321, 10.063, 9.683], [0.894, 7.184, 0.001], [6.531, 8.812, 11.289], [9.347, 3.261, 9.313], [10.218, 2.164, 7.158], [11.392, 9.747, 0.143], [9.342, 11.709, 7.871], [6.333, 11.1, 6.435], [3.997, 11.27, 2.732], [0.168, 0.005, 7.926], [2.046, 3.742, 3.927], [7.462, 4.36, 7.156], [11.009, 6.245, 8.934], [0.414, 3.224, 1.592], [3.916, 10.208, 5.387], [8.838, 9.21, 1.497], [10.173, 9.034, 8.717], [7.691, 2.329, 0.431], [0.928, 11.096, 2.242], [6.382, 8.821, 8.205], [4.238, 10.262, 8.021], [3.907, 11.55, 11.815], [12.013, 5.103, 5.836], [6.708, 11.545, 0.432], [4.07, 6.949, 11.823], [9.052, 7.865, 10.846], [4.973, 2.137, 1.178], [3.331, 2.401, 10.77], [6.644, 8.608, 5.59], [7.318, 1.694, 8.263], [5.738, 4.492, 11.55], [8.109, 5.923, 9.465], [9.425, 0.204, 1.144], [0.713, 1.861, 5.659], [1.159, 11.105, 5.02], [7.102, 1.11, 3.031], [1.777, 7.468, 4.796], [3.054, 0.938, 7.812], [4.438, 7.854, 2.956], [1.618, 3.501, 8.199], [8.762, 7.378, 7.293], [11.216, 0.76, 3.588], [6.555, 10.289, 3.088], [1.265, 8.377, 7.389], [11.794, 5.8, 3.064], [0.001, 0.441, 11.451], [4.648, 4.46, 6.395], [9.156, 9.71, 4.543], [4.336, 4.675, 2.38], [6.391, 5.742, 4.665], [2.285, 4.742, 0.285], [5.583, 6.589, 9.649], [9.568, 0.771, 10.222], [4.319, 7.698, 6.618], [2.863, 7.101, 9.196], [2.726, 9.175, 1.153], [11.829, 8.583, 2.844], [5.052, 1.724, 6.092], [0.075, 3.31, 10.482]], "Ti": [[9.553, 7.296, 8.962], [5.141, 9.496, 6.499], [9.079, 1.4, 8.491], [7.675, 0.778, 1.362]]}}, "structure_relaxed_by_dft": {"cubic_cell_side_angstrom": 11.895, "positions_angstrom": {"Bi": [[8.246, 9.97, 11.49], [4.74, 8.657, 9.543], [6.321, 3.825, 1.441], [0.066, 4.641, 0.151], [11.469, 7.089, 4.579], [4.279, 5.89, 4.058], [7.305, 3.8, 9.215], [5.272, 0.419, 7.658], [4.987, 1.131, 11.203], [6.488, 3.441, 5.637], [4.826, 9.869, 1.175], [7.495, 8.409, 3.501], [0.823, 7.89, 9.514], [5.475, 11.772, 4.058], [10.141, 1.817, 11.556], [2.617, 6.867, 1.302], [11.864, 3.809, 3.959], [7.036, 6.699, 11.233], [11.043, 0.556, 6.002], [2.761, 3.117, 1.695], [1.442, 10.762, 0.071], [10.818, 7.796, 0.934], [1.6, 1.838, 9.614], [1.275, 0.753, 3.564], [2.303, 6.626, 6.76], [3.848, 5.251, 10.338]], "La": [[2.275, 9.415, 3.532], [2.861, 2.893, 6.316], [11.238, 4.096, 7.944], [8.36, 9.557, 6.79], [6.404, 6.478, 7.05], [2.017, 10.692, 7.243], [10.901, 10.886, 9.504], [10.355, 10.712, 2.716]], "O": [[1.372, 10.027, 9.638], [0.775, 6.967, 11.855], [6.413, 8.831, 11.07], [9.285, 3.087, 9.357], [10.047, 2.211, 7.002], [11.292, 9.662, 0.016], [9.235, 11.569, 7.678], [6.257, 10.947, 6.176], [3.826, 11.133, 2.596], [0.199, 0.159, 7.892], [2.133, 3.748, 3.869], [7.641, 4.412, 7.171], [10.951, 6.198, 8.915], [0.513, 3.144, 1.644], [3.833, 10.115, 5.257], [8.737, 9.152, 1.485], [10.08, 8.916, 8.626], [7.853, 2.425, 0.491], [0.816, 11.032, 2.201], [6.297, 8.773, 8.044], [4.203, 10.187, 7.869], [3.962, 11.222, 11.493], [0.015, 5.123, 5.792], [6.62, 11.422, 0.454], [4.057, 6.875, 11.681], [8.936, 7.843, 10.785], [5.342, 1.913, 1.306], [3.155, 2.245, 11.148], [6.541, 8.387, 5.478], [7.215, 1.769, 7.899], [5.771, 4.417, 11.407], [8.125, 5.776, 9.61], [9.269, 0.178, 1.041], [0.755, 1.937, 5.606], [1.076, 11.024, 4.982], [7.305, 0.961, 3.156], [1.683, 7.389, 4.715], [3.095, 0.958, 7.797], [4.323, 7.675, 2.915], [1.661, 3.537, 8.162], [8.63, 7.223, 7.305], [11.081, 0.908, 3.572], [6.371, 10.085, 3.049], [1.191, 8.312, 7.333], [11.582, 5.747, 2.947], [11.871, 0.548, 11.114], [4.825, 4.339, 6.63], [9.047, 9.518, 4.477], [4.336, 4.646, 2.232], [6.321, 5.479, 4.575], [2.228, 4.704, 0.236], [5.553, 6.525, 9.524], [9.217, 0.627, 10.061], [4.206, 7.59, 6.532], [2.735, 6.892, 9.116], [2.596, 9.042, 1.071], [11.637, 8.562, 2.805], [4.948, 1.62, 5.904], [0.082, 3.353, 10.333]], "Ti": [[9.44, 7.2, 8.944], [5.06, 9.338, 6.335], [8.928, 1.393, 8.279], [7.562, 0.848, 1.405]]}}, "notes_on_the_results": {"why_null": "Values of youngs_modulus_gpa, bulk_modulus_gpa and shear_modulus_gpa that aren't known to be sound are left out."}, "run_times": ["r²SCAN response to a field in our DFT code, 8 runs (97 to 99 atoms): 44 to 62 s each on one H100.", "r²SCAN+rVV10 relaxation in our DFT code, 4 runs (97 to 99 atoms): 128 to 245 s each on 8 vCPUs (AMD EPYC, Intel Xeon).", "r²SCAN+rVV10 force constants in our DFT code, along moves proposed by the learned potential PET-MAD-S 1.6, 4 runs (97 to 99 atoms): 176 to 623 s each on 8 vCPUs (AMD EPYC, Intel Xeon)."]}